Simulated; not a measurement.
{"formula": "YTiTaO6", "space_group": "P2_1/c", "property": "spin–orbit splittings at the band edges", "method": {"name": "r²SCAN with spin–orbit coupling", "program": "dft", "known_error": "In our tests on 11 semiconductors with no atom heavier than tellurium, r²SCAN's split-off energies were typically 5% under the measured ones (in Carrier and Wei, arXiv:cond-mat/0403409), while its gaps are usually too narrow, and its spin splittings have had only one test against measurement (Sakano et al., arXiv:1205.3005)."}, "notes": ["The bands, and so the gap, were made self-consistent with spin–orbit coupling, with no atom moved.", "The crystal has an inversion, which with time reversal keeps every level twofold, so no band's spins are split.", "The remaining notes are on the crystal's structure and ground state.", "In a wide-gap oxide of Ti, V, Nb, Ta, Mo or W, the gap in r²SCAN is typically 0 to 15% below the measured edge of absorption, by our tests."], "values": {"r²SCAN_gap_without_the_coupling_eV": 3.93, "r²SCAN_gap_with_the_coupling_eV": 3.92, "valence_top_at": "Γ", "conduction_bottom_at": "Γ", "valence_spin_splitting_meV": 0, "valence_spin_splitting_coefficient_α_eV_Å": 0, "conduction_spin_splitting_meV": 0, "conduction_spin_splitting_coefficient_α_eV_Å": 0}, "structure": {"cell": {"a": 5.186, "b": 14.627, "c": 5.573, "beta": 90.4}, "sites": [["Y", "4e", 0.2463, 0.0002, 0.2328], ["Ti", "4e", 0.1831, 0.6646, 0.187], ["Ta", "4e", 0.3217, 0.1691, 0.6776], ["O", "4e", 0.034, 0.0926, 0.5598], ["O", "4e", 0.0838, 0.5871, 0.41], ["O", "4e", 0.1483, 0.2396, 0.3662], ["O", "4e", 0.3566, 0.7419, 0.861], ["O", "4e", 0.4159, 0.0852, 0.9089], ["O", "4e", 0.4656, 0.5932, 0.0661]], "relaxed_in": "r²SCAN", "starting_structure": "a guess, made by putting other elements into another crystal's structure, and relaxing or resizing it with learned potentials"}, "ground_state": {"method": "r²SCAN", "program": "dft", "energy_above_hull_meV_per_atom": 0, "magnetic_order": "none"}, "notes_on_the_results": {"notes": ["Without the coupling, neither edge is a threefold level that lies clear of the other bands, so no split-off energy is given."]}, "run_times": {"this_property": ["r²SCAN+SOC single point with band energies (36 atoms, 24 k-points, with a search for the band edges over many further k-points): 30 s on 16 vCPUs (AMD EPYC)."]}}